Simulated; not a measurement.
{"material": "amorphous SiO₂/largely crystalline HfO₂ with an oxide layer of 75% Ge and 25% Pr", "family": "dipole layers between amorphous silica and largely crystalline hafnia", "design": {"dopant": "Ge", "codopant": "Pr", "share": 25}, "added_cations_1e14_per_cm2": {"Ge": 5.44, "Pr": 1.81}, "method": "Learned potentials made this structure. NEP89 quenched the two films, and PET-MAD relaxed them, and then, with every mass set to 25 u, melted the middle of the stack at 5000 K, held it at 3200 K for 4.5 ps, cooled it to 1400 K in 9 ps and then to 100 K, and relaxed it. r²SCAN in our DFT code at 500 eV (PAW, Γ point, dipole correction) then relaxed it for up to 12 steps, towards 0.12 eV/Å. Atoms tagged 0 stayed where the potentials put them, and those tagged 2 moved as one body. The undoped stacks' and crystalline oxides' values were calculated beforehand in our DFT code, with the same PAW files. A threshold shift is the vacuum step of a blank, which is the same stack with a layer of HfO₂, less this stack's. The learned potential is poor for open 4f shells, so it melted La in place of Pr, and only the DFT relaxation tells the two apart. There Pr is trivalent, with its 4f electrons held in the core, so their levels are left out of the gap.", "check_against_measurements": "This method missed its check: for six elements, differences between mean shifts were 0.32 V off, where 0.25 was allowed and predicting no change gives 0.44. That supports a large change's direction, and not its size. The other quantities are unchecked. No measured shift was compared for Ge. No measured shift was compared for Pr.", "limits": "There is no silicon channel, gate metal or fixed charge, and the layer was put at the interface by hand. The potentials have no explicit long-range electrostatics. PET-MAD's energies favour large dipoles more than r²SCAN's do, so it probably exaggerates differences between layers. The slab's free faces can set its gap. The melt's height is fixed by an assumed volume for each oxide, which the added thickness mostly repeats.", "note": "This is one small glass. Its step scatters from glass to glass by 0.6 to 1.2 V, depending on the layer, so only the mean of many is a prediction. A state's shares are as our DFT code divides it among the atoms, and another division would give other shares.", "caution": "Some of these results are doubtful; see the notes after them.", "zero_of_the_shifts": "The blank only adds HfO₂ to HfO₂, which should shift nothing, yet its vacuum step lies 0.26 ± 0.05 V from that of the stack with no layer, for an unknown cause. So the zero of these shifts is unsure by about that much, and those from the blank were mostly more negative than the measured ones. This layer's mean shift is negative from the blank and positive from the stack with no layer, so the calculation doesn't show which way it moves a threshold.", "threshold_shift_of_all_cells_V": {"mean": -0.194, "standard_error": 0.071, "cells": 126, "mean_from_the_stack_with_no_layer": 0.079}, "r2SCAN": {"vacuum_step_hafnia_less_silica_eV": -0.505, "slab_gap_eV": 3.531, "highest_filled_state_shares": {"O": 0.95, "Si": 0.0, "Hf": 0.04, "Ge": 0.0, "Pr": 0.01}, "lowest_empty_state_shares": {"O": 0.56, "Si": 0.03, "Hf": 0.11, "Ge": 0.16, "Pr": 0.15}, "threshold_shift_V": -1.103, "largest_force_left_eV_per_angstrom": 0.323, "dopants": {"Ge": {"effective_coordination_number": 4.08, "oxygen_bond_angstrom": 1.768, "share_of_its_oxygens_on_Si": 0.27, "share_of_its_oxygens_on_Hf": 0.64}, "Pr": {"effective_coordination_number": 6.3, "oxygen_bond_angstrom": 2.495, "share_of_its_oxygens_on_Si": 0.19, "share_of_its_oxygens_on_Hf": 0.69}}, "Si_O_Si_bridges": 46, "oxygens_on_one_Si": 5, "O_O_bonds": 0}, "structure_from_the_learned_potentials": {"cell_angstrom": [10.5, 10.5, 29.0], "elements": "O O O Si O Si O Si O O O Si Si O Si O Si O O Si O O O Si Si O O O Si Si O Si O Si O Si O Si O Si O O Si O Si O O O O Si O O O O O O O O O O Si O Si O Si O O O O O Si O Hf Hf O Hf O O O O O O Hf O Hf Hf O Hf O Hf O O O O O Hf Hf Hf O O Hf O Hf O O O O Hf Hf O O O Hf O O O Hf O O Hf O O O Hf O O O O O O Hf O Hf O O O Hf O O Hf O O Hf O Ge O O O Ge O O Pr O O O O Ge Ge O O O O O Ge O Pr Ge", "tags": "11101001101000111110100100000011100101010110010010110101001111001000111022211212212212111122111211121212112121212212112221222121211121221212122111111111111111111111111", "positions_angstrom": [[2.576, 5.749, 9.9], [4.081, 1.792, 11.914], [4.357, 0.758, 9.72], [3.048, 6.274, 8.401], [5.713, 5.827, 9.73], [3.704, 4.766, 5.935], [3.866, 1.414, 7.446], [4.27, 0.306, 12.552], [0.351, 8.921, 11.943], [5.513, 8.206, 5.321], [6.443, 4.587, 11.883], [8.765, 9.824, 6.253], [5.03, 0.634, 8.263], [2.208, 0.648, 5.497], [1.943, 9.078, 11.47], [5.496, 9.883, 11.956], [5.638, 7.222, 8.942], [8.073, 8.821, 11.558], [8.474, 1.62, 9.81], [8.962, 6.721, 6.445], [4.013, 5.501, 12.169], [8.94, 5.704, 7.724], [10.147, 10.12, 5.409], [2.623, 6.046, 11.516], [7.987, 1.631, 8.24], [7.657, 6.452, 5.474], [0.04, 3.918, 8.882], [5.44, 9.821, 7.371], [5.764, 9.775, 5.764], [8.961, 4.293, 8.521], [4.244, 7.036, 14.103], [6.432, 8.632, 11.464], [0.675, 1.357, 8.973], [3.611, 1.467, 5.845], [2.461, 5.691, 5.332], [5.219, 6.176, 13.114], [8.666, 0.412, 7.443], [9.091, 1.937, 11.295], [1.766, 6.825, 7.579], [0.751, 10.252, 9.003], [6.324, 6.992, 7.518], [7.845, 4.335, 9.717], [3.989, 2.248, 10.366], [6.371, 1.542, 8.313], [6.106, 6.777, 5.913], [9.434, 0.459, 11.909], [8.414, 3.063, 7.591], [5.112, 5.533, 5.509], [1.923, 9.716, 9.994], [1.471, 6.856, 5.97], [6.199, 8.422, 9.861], [9.878, 9.58, 9.62], [4.819, 0.511, 5.169], [1.652, 5.742, 17.89], [8.879, 8.308, 6.85], [5.166, 3.309, 9.99], [3.632, 4.993, 7.556], [3.628, 3.132, 5.523], [2.651, 7.666, 11.593], [0.032, 2.693, 11.146], [9.481, 9.514, 11.187], [6.057, 7.31, 12.282], [1.202, 9.896, 5.915], [1.726, 8.403, 5.436], [6.306, 4.445, 10.29], [1.096, 9.805, 7.52], [4.09, 7.516, 8.599], [7.354, 10.024, 5.437], [8.068, 2.652, 12.268], [2.494, 2.856, 10.01], [0.869, 2.769, 9.749], [10.402, 6.494, 5.703], [4.125, 9.469, 23.397], [9.382, 9.464, 23.409], [5.272, 0.716, 23.831], [2.965, 9.635, 19.687], [1.499, 4.222, 20.112], [0.346, 2.464, 22.013], [9.69, 8.331, 16.61], [5.598, 5.968, 22.012], [5.268, 4.219, 23.826], [6.986, 7.649, 20.067], [4.121, 5.965, 23.397], [8.128, 2.464, 21.826], [5.816, 0.615, 18.383], [1.463, 0.716, 22.295], [6.882, 4.531, 20.295], [0.545, 6.857, 16.42], [8.188, 10.25, 15.213], [8.442, 6.045, 19.684], [0.349, 9.466, 22.014], [8.123, 5.968, 21.826], [1.694, 0.684, 20.256], [2.041, 9.916, 17.974], [4.78, 9.219, 18.798], [1.458, 7.715, 22.291], [5.642, 4.51, 18.846], [2.734, 2.372, 19.742], [7.035, 5.793, 18.056], [2.832, 0.721, 23.77], [8.715, 1.785, 15.847], [0.025, 7.71, 23.824], [2.767, 5.917, 19.599], [5.268, 7.716, 23.828], [9.347, 4.085, 19.714], [9.486, 0.642, 19.538], [8.086, 0.716, 23.788], [5.864, 7.636, 18.202], [4.123, 2.465, 23.399], [6.982, 0.575, 20.139], [2.871, 5.962, 21.808], [7.62, 1.178, 17.506], [1.459, 4.214, 22.292], [2.877, 9.477, 21.809], [1.529, 2.374, 18.008], [5.603, 9.469, 22.018], [8.295, 2.196, 19.274], [2.773, 10.066, 12.471], [2.828, 4.217, 23.765], [9.38, 2.462, 23.409], [0.343, 5.963, 22.009], [10.228, 0.488, 16.697], [8.083, 7.716, 23.782], [6.713, 4.216, 22.308], [0.025, 4.213, 23.827], [9.622, 5.808, 17.736], [2.876, 2.464, 21.808], [0.259, 5.128, 15.311], [2.829, 7.718, 23.76], [4.702, 1.27, 16.831], [8.539, 9.424, 19.816], [9.318, 3.047, 17.383], [9.377, 5.962, 23.408], [7.345, 9.287, 18.057], [8.082, 4.215, 23.782], [8.132, 9.474, 21.827], [0.251, 4.175, 18.296], [0.029, 0.713, 23.829], [2.111, 7.775, 20.066], [6.718, 0.717, 22.312], [4.694, 6.367, 19.404], [5.602, 2.466, 22.018], [6.713, 7.717, 22.309], [9.544, 7.719, 19.764], [3.953, 0.299, 15.649], [10.426, 7.386, 14.301], [4.553, 9.185, 15.977], [2.167, 7.791, 15.824], [1.32, 0.782, 17.212], [10.015, 1.612, 14.384], [4.591, 0.638, 14.08], [0.126, 10.074, 14.402], [4.585, 6.614, 16.932], [3.758, 4.002, 19.112], [1.289, 5.509, 12.342], [2.202, 0.623, 15.612], [7.55, 4.083, 13.198], [3.882, 7.583, 15.692], [6.242, 2.658, 18.714], [6.258, 5.332, 14.098], [8.92, 5.274, 13.242], [7.708, 3.358, 14.861], [4.143, 1.014, 19.575], [0.082, 5.777, 13.63], [6.974, 7.676, 16.186], [8.006, 5.555, 15.869], [8.082, 9.011, 16.414]]}, "structure_after_r2SCAN": {"cell_angstrom": [10.5, 10.5, 29.0], "elements": "O O O Si O Si O Si O O O Si Si O Si O Si O O Si O O O Si Si O O O Si Si O Si O Si O Si O Si O Si O O Si O Si O O O O Si O O O O O O O O O O Si O Si O Si O O O O O Si O Hf Hf O Hf O O O O O O Hf O Hf Hf O Hf O Hf O O O O O Hf Hf Hf O O Hf O Hf O O O O Hf Hf O O O Hf O O O Hf O O Hf O O O Hf O O O O O O Hf O Hf O O O Hf O O Hf O O Hf O Ge O O O Ge O O Pr O O O O Ge Ge O O O O O Ge O Pr Ge", "tags": "11101001101000111110100100000011100101010110010010110101001111001000111022211212212212111122111211121212112121212212112221222121211121221212122111111111111111111111111", "positions_angstrom": [[2.599, 5.75, 9.896], [4.204, 1.751, 12.002], [4.368, 0.795, 9.724], [3.048, 6.274, 8.401], [5.692, 5.823, 9.696], [3.704, 4.766, 5.935], [3.866, 1.414, 7.446], [4.401, 0.213, 12.522], [0.437, 9.087, 11.959], [5.513, 8.206, 5.321], [6.5, 4.779, 11.905], [8.765, 9.824, 6.253], [5.03, 0.634, 8.263], [2.208, 0.648, 5.497], [2.013, 9.113, 11.451], [5.59, 9.897, 11.756], [5.641, 7.226, 8.929], [8.173, 8.881, 11.483], [8.489, 1.66, 9.814], [8.962, 6.721, 6.445], [4.121, 5.541, 12.119], [8.94, 5.704, 7.724], [10.147, 10.12, 5.409], [2.716, 6.072, 11.51], [7.987, 1.631, 8.24], [7.657, 6.452, 5.474], [0.04, 3.918, 8.882], [5.44, 9.821, 7.371], [5.764, 9.775, 5.764], [8.961, 4.293, 8.521], [4.578, 7.082, 13.987], [6.557, 8.66, 11.342], [0.8, 1.414, 8.937], [3.611, 1.467, 5.845], [2.461, 5.691, 5.332], [5.474, 6.132, 12.949], [8.666, 0.412, 7.443], [9.105, 2.027, 11.3], [1.766, 6.825, 7.579], [0.834, 10.309, 9.002], [6.324, 6.992, 7.518], [7.855, 4.364, 9.724], [4.046, 2.249, 10.459], [6.371, 1.542, 8.313], [6.106, 6.777, 5.913], [9.415, 0.563, 11.967], [8.414, 3.063, 7.591], [5.112, 5.533, 5.509], [2.009, 9.731, 9.961], [1.471, 6.856, 5.97], [6.307, 8.435, 9.746], [9.953, 9.714, 9.648], [4.819, 0.511, 5.169], [1.967, 6.127, 17.833], [8.879, 8.308, 6.85], [5.233, 3.308, 10.102], [3.632, 4.993, 7.556], [3.628, 3.132, 5.523], [2.699, 7.694, 11.556], [0.076, 2.712, 11.132], [9.556, 9.637, 11.213], [6.216, 7.326, 12.116], [1.202, 9.896, 5.915], [1.726, 8.403, 5.436], [6.33, 4.493, 10.316], [1.096, 9.805, 7.52], [4.09, 7.516, 8.599], [7.354, 10.024, 5.437], [8.108, 2.851, 12.22], [2.549, 2.874, 10.114], [0.929, 2.808, 9.758], [10.402, 6.494, 5.703], [4.375, 10.002, 23.322], [9.632, 9.998, 23.334], [5.522, 1.25, 23.756], [3.356, 10.158, 19.647], [1.722, 4.703, 20.019], [0.596, 2.998, 21.937], [10.267, 8.889, 16.427], [5.848, 6.501, 21.937], [5.518, 4.752, 23.751], [7.256, 8.211, 20.006], [4.371, 6.499, 23.321], [8.378, 2.998, 21.751], [6.124, 1.17, 18.277], [1.713, 1.25, 22.219], [7.117, 4.943, 20.181], [0.85, 7.192, 16.285], [8.597, 10.643, 15.186], [8.753, 6.618, 19.667], [0.599, 9.999, 21.938], [8.373, 6.501, 21.75], [2.026, 1.194, 20.171], [2.485, 10.372, 17.901], [5.21, 9.789, 18.818], [1.708, 8.248, 22.215], [5.869, 5.096, 18.698], [2.998, 2.916, 19.675], [7.416, 6.404, 18.132], [3.082, 1.254, 23.694], [9.08, 2.151, 15.842], [0.275, 8.244, 23.749], [3.004, 6.452, 19.558], [5.518, 8.25, 23.752], [9.612, 4.637, 19.643], [9.733, 1.278, 19.586], [8.336, 1.25, 23.712], [6.191, 8.169, 18.046], [4.373, 2.999, 23.324], [7.216, 1.171, 20.07], [3.121, 6.496, 21.732], [7.987, 1.631, 17.546], [1.709, 4.748, 22.216], [3.127, 10.01, 21.734], [1.949, 2.858, 17.835], [5.853, 10.002, 21.942], [8.5, 2.791, 19.282], [2.856, 10.088, 12.442], [3.078, 4.751, 23.69], [9.63, 2.995, 23.333], [0.593, 6.496, 21.933], [10.649, 1.006, 16.654], [8.333, 8.25, 23.707], [6.963, 4.75, 22.233], [0.275, 4.746, 23.751], [9.953, 6.338, 17.654], [3.126, 2.997, 21.733], [0.389, 5.351, 15.349], [3.079, 8.252, 23.684], [5.126, 1.275, 16.547], [8.824, 10.004, 19.747], [9.535, 3.612, 17.28], [9.627, 6.496, 23.332], [7.774, 9.68, 17.924], [8.332, 4.749, 23.707], [8.382, 10.007, 21.751], [0.511, 4.652, 18.211], [0.279, 1.247, 23.754], [2.393, 8.325, 20.005], [6.968, 1.251, 22.236], [4.846, 7.049, 19.119], [5.852, 3.0, 21.943], [6.963, 8.251, 22.234], [9.832, 8.307, 19.72], [4.262, 0.106, 15.67], [10.747, 7.572, 14.23], [4.901, 9.012, 16.251], [2.663, 7.724, 15.772], [1.764, 1.221, 17.106], [10.309, 2.043, 14.285], [4.854, 0.166, 14.046], [0.433, 10.483, 14.338], [5.343, 6.433, 16.736], [4.136, 4.602, 19.47], [1.418, 5.528, 12.36], [2.576, 0.722, 15.507], [7.738, 4.28, 13.233], [4.354, 7.38, 15.648], [6.45, 3.275, 18.327], [6.511, 5.451, 14.076], [9.1, 5.468, 13.194], [7.951, 3.566, 14.867], [4.425, 1.617, 19.37], [0.251, 5.917, 13.645], [7.508, 7.999, 16.028], [8.199, 5.72, 15.972], [8.563, 9.34, 16.326]]}, "notes_on_the_results": {"known_limit": "Where our DFT code holds a lanthanide's 4f shell in the core, it uses pslibrary's PAW files with an added f projector. That projector was set by agreement with VASP, so a repeat in VASP isn't wholly independent. "}, "run_times": ["melt and quench of 2 cells with the learned potential PET-MAD, 64 runs (167 atoms): 2,354 to 7,652 s each on 4 vCPUs (AMD EPYC, Intel Xeon).", "r²SCAN relaxation in our DFT code, 128 runs (167 atoms): 115 to 1,089 s each on 16 vCPUs (AMD EPYC, Intel Xeon).", "HSE06 single point in our DFT code, 4 runs (167 atoms): 449 to 905 s each on 16 vCPUs (AMD EPYC, Intel Xeon)."]}